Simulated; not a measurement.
{"formula": "Sc2Cu6Al", "space_group": "P-3m1", "property": "Bader charges", "method": {"name": "r²SCAN, with Bader's analysis of the density", "program": "our DFT code", "known_error": "In our tests on over 100 crystals, our DFT code's and VASP's mean charges of an element differed by 0.01 e in the median, and by about 0.3 e at most, in perchlorates, where our DFT code's match a calculation with all the electrons."}, "notes": ["A Bader charge is not an oxidation state: in a salt it's usually smaller, and in an alloy it also counts how the atoms share the space.", "Our own script averages the atoms' charges, and gives any maximum of the density on a bond between two like atoms of a non-metal or metalloid to those atoms.", "Electrons between the atoms, as in an electride, count as an atom's unless the density has a maximum there."], "values": {"mean_charges_e": {"Sc": 1.6, "Cu": -0.72, "Al": 1.12}, "mean_basin_volumes_Å3": {"Sc": 11.3, "Cu": 16.2, "Al": 10.4}}, "structure": {"cell": {"a": 5.174, "c": 5.61}, "sites": [["Sc", "2d", "1/3", "2/3", 0.146], ["Cu", "6i", 0.1765, 0.8235, 0.6645], ["Al", "1a", 0, 0, 0]], "relaxed_in": "r²SCAN", "starting_structure": "a calculated one from the Alexandria database"}, "ground_state": {"method": "r²SCAN", "program": "our DFT code", "energy_above_hull_meV_per_atom": 74, "magnetic_order": "none"}, "notes_on_the_results": {"notes": ["The remaining notes are on the crystal's structure and ground state.", "The crystal's relaxation began in space group C2/m with 9 atoms in the primitive cell, and ended within 0.03 Å of the higher symmetry of space group P-3m1."]}, "run_times": {"this_property": ["Our DFT code, r²SCAN single point with Bader charges (9 atoms, 720 k-points): 17 s on 16 vCPUs (Intel Xeon)."]}}